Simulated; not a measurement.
{"formula": "La2O3", "space_group": "Ia-3", "property": "Seebeck coefficient against doping and temperature", "of": {"carriers": "holes"}, "method": {"name": "Boltzmann equation at a constant relaxation time, on HSE06's bands with spin–orbit coupling, as our own script fitted them to its levels and r²SCAN's", "program": "The DFT code and BoltzTraP2 26.3.1", "known_error": "In our only tests with gaps over 1 eV in r²SCAN, on three oxides and TiCoSb, whose gaps reach 2.2 eV, it fell short of all 14 measured coefficients, typically by a third. Our checks add no k-points between the lines that a note describes, so a value can occasionally be off by several times what they show, above all where many bands cross near an edge, as in a supercell."}, "notes": ["Each mass is that of one parabolic band with as many holes and the same conductivity or Seebeck coefficient.", "While one sign of carrier conducts, the coefficient depends on how the relaxation time changes with energy, and not on its length. The second set of values has scattering in proportion to the density of states, which in doped crystals missed measurements by more, nearly always falling short, and sometimes had the wrong sign.", "Doping only moves the Fermi level in the static crystal's bands, which is crude at 10²¹ per cm³. Phonon drag and polarons are left out, and whether the crystal can be so doped or so heated isn't calculated.", "The remaining notes are on the crystal's structure and ground state.", "The gap in r²SCAN is typically 20 to 30% too narrow, by our tests."], "caution": "Some of these results are doubtful; see the notes after them.", "structure": {"cell": {"a": 11.379}, "sites": [["La", "8a", 0, 0, 0], ["La", "24d", 0.2789, 0, 0.25], ["O", "48e", 0.102, 0.1393, 0.6285]], "relaxed_in": "r²SCAN", "starting_structure": "a calculated one from the Materials Project"}, "values": {"net_doping_per_cm3": [1e+18, 1e+19, 1e+20, 1e+21], "seebeck_coefficient_microvolt_per_K": {"300 K": [604, 407, 220, 87], "600 K": [743, 545, 350, 172], "900 K": [820, 622, 424, 235]}, "seebeck_coefficient_with_scattering_by_density_of_states_microvolt_per_K": {"300 K": [527, 330, 140, -16], "600 K": [654, 456, 259, 72], "900 K": [728, 530, 332, 138]}, "conductivity_over_relaxation_time_1e18_per_ohm_m_s": {"300 K": [0.008, 0.079, 0.71, 3.8], "600 K": [0.003, 0.029, 0.28, 2.2], "900 K": [0.0016, 0.016, 0.16, 1.4]}, "fermi_level_below_the_valence_band_top_eV": {"300 K": [-0.12, -0.06, 0.0, 0.09], "600 K": [-0.34, -0.22, -0.1, 0.03], "900 K": [-0.58, -0.41, -0.23, -0.04]}, "conductivity_mass_in_electron_masses": {"300 K": [3.5, 3.6, 4.0, 7.4], "600 K": [9.5, 9.6, 9.9, 13], "900 K": [17, 18, 18, 20]}, "seebeck_mass_in_electron_masses": {"300 K": [2.4, 2.4, 2.5, 3.1], "600 K": [3.5, 3.5, 3.5, 3.7], "900 K": [4.2, 4.2, 4.2, 4.3]}, "highest_power_factor_over_relaxation_time_1e10_W_per_m_K2_s": {"300 K": 3.8, "600 K": 6.4, "900 K": 7.7}, "doping_at_that_power_factor_per_cm3": {"300 K": 2e+20, "600 K": 9e+20, "900 K": 1e+21}, "seebeck_coefficient_at_that_power_factor_microvolt_per_K": {"300 K": 160, "600 K": 180, "900 K": 235}, "gap_of_these_bands_eV": 4.91}, "ground_state": {"method": "r²SCAN", "program": "dft", "energy_above_hull_meV_per_atom": 0, "magnetic_order": "none"}, "notes_on_the_results": {"notes": ["The bands are r²SCAN's, corrected by a fit to HSE06's own levels at 27 k-points. Near the edges the fit misses a point that is left out of it by about 4 meV, on average.", "The bands have a gap of 4.91 eV, against a gap of 3.87 eV in r²SCAN with spin–orbit coupling. HSE06 places f bands only roughly, so these results would be unreliable if the narrow f bands of La lay near a band edge, which this calculation doesn't tell.", "Within 0.3 eV of their top, the valence bands have maxima at H (one valley), at Γ (one valley, 0.12 eV lower), at N (6 valleys, 0.13 eV lower), at H (one valley, shared by 3 bands, 0.17 eV lower) and further off at other points. Valleys with a barrier of under 15 meV between them count as one. Where two bands cross, the interpolation can make the crossing look like a valley.", "The sums count the calculated bands' states within 1.2 eV of the band edges, with BoltzTraP2's limit on the Fermi function's argument (fd._FD_XMAX) set to 60. For the second set, our script finds the mean squared velocity at each energy in bins of 0.005 meV, on up to eight randomly shifted k-meshes.", "BoltzTraP2 interpolated the bands from 133 k-points that symmetry leaves distinct, and misses further points near the edges by about 1 meV. The crystal's lattice planes lie up to 8.0 Å apart, so each k-point near a band edge was put on a line of 16 across the zone, at right angles to those planes. As a check, the sums were repeated with lines of half as many, with other random shifts. That changes the given tables of Seebeck coefficients and conductivities by 3% or less, with a coefficient's size taken as at least 86 μV/K and at most 500.", "The highest power factor is sought among the dopings of 10¹⁷ to 10²¹ per cm³ that give the coefficient the carriers' own sign, and leave the Fermi level within 0.5 eV of the gap. At 900 K it is still rising at one of those limits."]}, "run_times": {"this_property": ["r²SCAN+SOC single point with band energies, 7 runs (40 atoms, 3×3×3 k-mesh): from 29 s (bands at 2 k-points) to 5.8 min (bands at 39 k-points) on 16 vCPUs, summing to 17 min.", "Gaussian-process model of a hybrid's correction to the bands, 3 runs: 1 to 2 s each on 4 vCPUs (AMD EPYC), summing to 5 s.", "HSE06+SOC single point with band energies, 4 runs (40 atoms, 2×2×2 k-mesh, bands at 6 k-points, light settings): 2.8 to 3.5 min each on 32 vCPUs (AMD EPYC), summing to 13 min.", "BoltzTraP2, band interpolation and Boltzmann transport, 2 runs (40 atoms, 46 bands): 35 s (49 irreducible k-points) and 37 s (133 irreducible k-points) on 4 vCPUs (Intel Xeon).", "BoltzTraP2, band interpolation and search for valleys (40 atoms, 46 bands, 23 irreducible k-points): 2 s on 4 vCPUs (Intel Xeon).", "Together these used 11 vCPU-hours."]}}